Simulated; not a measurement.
{"formula": "FeTi2S4", "space_group": "C2/m", "property": "plasma frequency and Fermi velocity", "method": {"name": "r²SCAN", "program": "The DFT code and BoltzTraP2 26.3.1", "known_error": "In our tests on 28 metals, its plasma frequencies missed the measured ones by 13% in the median and were mostly too high, most of all in the magnets Fe and FeSn, at 1.7 and 2.6 times the measured."}, "notes": ["BoltzTraP2 interpolated the bands from 1334 irreducible k-points. The sums over the Fermi surface are at 300 K, without spin–orbit coupling. The plasma frequency is Drude's, unscreened. All electrons are taken to have one mean free path λ, which isn't calculated. Correlations that make electrons heavier are left out.", "These are the figures of the magnetic order that is given, and can change much with that order.", "The remaining notes are on the crystal's structure and ground state.", "Without a U, r²SCAN can turn an insulating sulfide or selenide with moments into a metal, as r²SCAN did GaV₄S₈ in our tests, though most such metals had no gap in HSE06 either.", "r²SCAN can give a metal moments that are too large, or that the real one lacks, and can choose the wrong order.", "r²SCAN puts the magnetic metals Cr, Fe and Co too low in energy beside many of their compounds, so this crystal's energy above the hull may be too high."], "structure": {"cell": {"a": 12.98, "b": 3.441, "c": 5.982, "beta": 117.47}, "sites": [["Fe", "2a", 0, 0, 0], ["Ti", "4i", 0.2553, 0, 0.2391], ["S", "4i", 0.1208, 0, 0.7926], ["S", "4i", 0.3706, 0, 0.7071]], "relaxed_in": "r²SCAN", "starting_structure": "a calculated one from the Materials Project"}, "values": {"plasma_frequency_eV": 2.1, "rms_fermi_velocity_1e5_m_per_s": 2.7, "resistivity_times_mean_free_path_1e-16_ohm_m2": 32.5, "lowest_plasma_frequency_eV": 1.55, "highest_plasma_frequency_eV": 2.44, "resistivity_times_mean_free_path_along_best_axis_1e-16_ohm_m2": 25.3, "resistivity_times_mean_free_path_along_worst_axis_1e-16_ohm_m2": 53.8, "spin_polarisation_of_current_percent": -41}, "ground_state": {"method": "r²SCAN", "program": "dft", "energy_above_hull_meV_per_atom": 2, "magnetic_order": "ferrimagnetic"}, "notes_on_the_results": {"notes": ["The plasma frequency is 2.44 eV at 3° from c, 2.19 along b and 1.55 at 3° from the normal to the bc plane, with a root mean square of 2.10.", "The resistivity times λ is 25.3 × 10⁻¹⁶ Ω m² at 3° from c, 29.1 along b and 53.8 at 3° from the normal to the bc plane, with a harmonic mean of 32.5.", "The mean plasma frequency is 1.13 eV for the majority spin and 1.76 eV for the minority spin, which add in squares. In these sums the two spins have 0.07 and 0.32 states per eV and atom, with root-mean-square velocities of 3.50 and 2.50 × 10⁵ m/s. With one relaxation time, the current's spin polarisation is 41%, in favour of the minority spin."]}, "run_times": {"this_property": ["r²SCAN single point with band energies, 6 runs (7 atoms, 960 k-points, spin-polarised): from 32 s (bands at 176 k-points) to 80 s (bands at 463 k-points) on 16 vCPUs, summing to 5.8 min.", "BoltzTraP2, band interpolation and Boltzmann transport, 3 runs (7 atoms): from 6 s (8 bands, 176 irreducible k-points) to 12 s (9 bands, 1,334 irreducible k-points) on 4 vCPUs (AMD EPYC), summing to 24 s.", "Together these used 94 vCPU-minutes."]}}